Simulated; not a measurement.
{"formula": "Ni2HfSn", "space_group": "Fm-3m", "property": "Raman spectrum", "method": {"name": "harmonic modes at Γ, from force constants by perturbation theory in r²SCAN", "program": "The DFT code, with our own scripts for the modes and their symmetries", "known_error": "In our tests on 8 metals, half of 23 measured Raman lines were met within 2.1%, but three were 13 to 15% off."}, "notes": ["The lines' areas aren't calculated.", "The k-points can move a metal's low modes far: in our tests a denser mesh raised one by half in one metal, and made a large imaginary one real in another.", "The values leave out spin–orbit coupling.", "The remaining notes are on the crystal's structure and ground state.", "A real form can lie above another if it is made at high pressure or temperature. DFT can also misrank two forms, as r²SCAN puts rutile above anatase, and hcp Co above bcc."], "caution": "Some of these results are doubtful; see the notes after them.", "structure": {"cell": {"a": 6.227}, "sites": [["Ni", "8c", 0.25, 0.25, 0.25], ["Hf", "4a", 0, 0, 0], ["Sn", "4b", 0.5, 0.5, 0.5]], "relaxed_in": "r²SCAN", "starting_structure": "a measured one from the Crystallography Open Database"}, "values": {"lines_allowed_by_symmetry": 1, "strongest_line_cm-1": 113, "strongest_line_percent_of_area": null, "strongest_line_efficiency_1e-9_per_cm_per_sr": null, "total_efficiency_1e-9_per_cm_per_sr": null, "lines": [{"frequency_cm-1": 113, "symmetry": "T2g", "kinetic_energy_and_motion": "Ni 100%"}], "optical_modes_by_where_symmetry_allows_them": {"Raman": "T2g", "infrared": "2T1u"}}, "ground_state": {"method": "r²SCAN", "program": "dft", "energy_above_hull_meV_per_atom": 71, "magnetic_order": "none"}, "notes_on_the_results": {"notes": ["In r²SCAN the crystal has no gap, so any laser would be in resonance.", "A separate calculation of its harmonic spectrum, by frozen waves, found no imaginary mode at its own wavevectors.", "The remaining notes are on the crystal's structure and ground state.", "Another structure of this formula, one from OQMD in space group P6_3/mmc, lies 25 meV per atom below the crystal."]}, "run_times": {"this_property": ["r²SCAN DFPT Γ-point phonons with their ground state (4 atoms, 15×15×15 k-mesh): 3.6 min on 16 vCPUs (AMD EPYC)."]}}